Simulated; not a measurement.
{"formula": "C2H6BaN8O4", "space_group": "C2/c", "property": "vacancy", "of": {"defect": "H vacancy", "site": ["H", "8f", 0.2377, 0.4333, 0.5944], "charge": 0}, "method": {"name": "r²SCAN+rVV10 supercell, relaxed in a fixed cell", "program": "dft", "known_error": "In 25 pure metals the vacancy's energy was 0.3 eV from the measured one on average and up to 1.1 eV off, and five vacancies other than O's in compounds with a gap were 0.2 to 1.1 eV too low; no alloy or metallic compound was checked, and of magnetic compounds only two oxides, whose O vacancies were 0.3 and 0.9 eV too high."}, "notes": ["It is in a supercell of 126 atoms that repeats every 10.6 Å.", "In the compound the chemical potential of H is at most its element's, and wherever it is lower, the vacancy costs less by as much.", "Only the neutral defect was calculated, though in a crystal with a gap a charged one may cost less.", "An element's sites are numbered in the order in which the structure lists them.", "The remaining notes are on the crystal's structure and ground state.", "The gap in r²SCAN+rVV10 is typically 20 to 30% too narrow, by our tests."], "structure": {"cell": {"a": 15.451, "b": 6.156, "c": 9.143, "beta": 107.06}, "sites": [["Ba", "4e", 0, 0.1416, 0.25], ["C", "8f", 0.1931, 0.4619, 0.8533], ["O", "8f", 0.0101, 0.2451, 0.5673], ["O", "8f", 0.1077, 0.4836, 0.8116], ["N", "8f", 0.1644, 0.0228, 0.0072], ["N", "8f", 0.1678, 0.0971, 0.1413], ["N", "8f", 0.2461, 0.387, 0.7707], ["N", "8f", 0.25, 0.4878, 0.4921], ["H", "8f", 0.044, 0.3188, 0.9234], ["H", "8f", 0.0578, 0.3279, 0.6411], ["H", "8f", 0.2377, 0.4333, 0.5944]], "relaxed_in": "r²SCAN+rVV10", "starting_structure": "a measured one from the Crystallography Open Database"}, "values": {"formation_energy_with_its_atom_put_in_its_element_eV": 2.71, "the_same_with_no_atom_moved_eV": 3.15, "element_as": "H₂ molecules", "change_of_net_moment_muB": 1.0}, "ground_state": {"method": "r²SCAN+rVV10", "program": "dft", "energy_above_hull_meV_per_atom": 204, "magnetic_order": "none"}, "notes_on_the_results": {"notes": ["Of the sites that DFT relaxed, the cheapest is H3.", "Relaxing moves the nearest atom, N, by under 0.01 Å.", "The crystal's gap in r²SCAN+rVV10 is 4.07 eV, and the vacancy leaves 2.0 electrons in it, about 0.3 eV above the valence band, and 1.0 empty states in it, about 0.7 eV above the valence band. Further empty levels lie down to about 0.3 eV under the conduction band.", "A learned potential (PET-OMat) gave DFT its first guesses, and found no other low minimum by pushing the atoms around this vacancy. Also relaxed: H1, 0.29 eV higher (its largest move is O's 0.31 Å). H2 doesn't count, since on relaxing a neighbour moves into the vacancy."]}, "run_times": {"this_property": ["The learned potential PET-OMat, relaxations of a supercell with a vacancy (125 atoms, 3 defect positions): 3.9 min on 16 vCPUs (AMD EPYC).", "r²SCAN+rVV10 relaxation in a fixed cell, 11 runs (6 k-points): from 30 s (126 atoms, 6 steps) to 94 s (125 atoms, spin-polarised, 8 steps) on 16 vCPUs (AMD EPYC), summing to 11 min.", "r²SCAN+rVV10 single point, 15 runs: from 11 s (42 atoms, 54 k-points) to 85 s (125 atoms, 18 k-points, spin-polarised) on 16 vCPUs (AMD EPYC), summing to 11 min.", "r²SCAN+rVV10 single point (42 atoms, 18 k-points): 21 s on 4 vCPUs (AMD EPYC).", "Together these used 7.0 vCPU-hours.", "Its runs, timed or not, include those on the perfect crystal, but not any shared ones behind its element's energy."]}}